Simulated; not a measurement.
{"formula": "LaNi2Ga", "space_group": "R-3m", "property": "plasma frequency and Fermi velocity", "method": {"name": "r²SCAN", "program": "The DFT code and BoltzTraP2 26.3.1", "known_error": "In our tests on 28 metals, its plasma frequencies missed the measured ones by 13% in the median and were mostly too high, most of all in the magnets Fe and FeSn, at 1.7 and 2.6 times the measured."}, "notes": ["BoltzTraP2 interpolated the bands from 786 irreducible k-points. The sums over the Fermi surface are at 300 K, without spin–orbit coupling. The plasma frequency is Drude's, unscreened. All electrons are taken to have one mean free path λ, which isn't calculated. Correlations that make electrons heavier are left out."], "values": {"plasma_frequency_eV": 4.8, "rms_fermi_velocity_1e5_m_per_s": 4.82, "resistivity_times_mean_free_path_1e-16_ohm_m2": 11.2, "lowest_plasma_frequency_eV": 3.73, "highest_plasma_frequency_eV": 5.25, "resistivity_times_mean_free_path_along_best_axis_1e-16_ohm_m2": 9.75, "resistivity_times_mean_free_path_along_worst_axis_1e-16_ohm_m2": 16.2}, "structure": {"cell": {"a": 4.169, "c": 14.51}, "sites": [["La", "3a", 0, 0, 0], ["Ni", "6c", 0, 0, 0.1948], ["Ga", "3b", 0, 0, 0.5]], "relaxed_in": "r²SCAN", "starting_structure": "a calculated one from the Alexandria database"}, "ground_state": {"method": "r²SCAN", "program": "dft", "energy_above_hull_meV_per_atom": 3, "magnetic_order": "none"}, "notes_on_the_results": {"notes": ["The plasma frequency is 5.25 eV in the ab plane and 3.73 along c, with a root mean square of 4.80. On their own k-mesh, these sums have 0.69 states per eV and atom at the Fermi level.", "The resistivity times λ is 9.75 × 10⁻¹⁶ Ω m² in the ab plane and 16.2 along c, with a harmonic mean of 11.2."]}, "run_times": {"this_property": ["r²SCAN single point with band energies, 4 runs (4 atoms, 675 k-points): from 8 s (bands at 146 k-points) to 17 s (bands at 320 k-points) on 4 vCPUs (AMD EPYC), summing to 52 s.", "r²SCAN single point with band energies (4 atoms, 675 k-points, bands at 786 k-points): 11 s on 16 vCPUs (AMD EPYC).", "BoltzTraP2, band interpolation and Boltzmann transport, 3 runs (4 atoms, 4 bands): from 9 s (146 irreducible k-points) to 12 s (786 irreducible k-points) on 4 vCPUs (AMD EPYC), summing to 31 s.", "Together these used 8.5 vCPU-minutes."]}}